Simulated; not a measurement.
{"formula": "CaCo6Ge6", "space_group": "Immm", "property": "orbital make-up of the electronic states", "method": {"name": "r²SCAN, with Löwdin's projections of the states", "program": "our DFT code", "known_error": "In our tests on 61 crystals, our DFT code and VASP agreed within 0.05 eV on a centre and 1 point on a share nine times in ten, but another choice of orbitals often changes a share by 10 to 60% of itself, and typically moves a centre by 0.1 eV, or by 0.3 for an early metal's d and 0.7 for a metal's p."}, "notes": ["Our DFT code projects the states on free atoms' orbitals, made orthogonal by Löwdin's method, and our own script averages over energy, so counts and shares are approximate.", "A shell's centre is the mean energy of the middle 80% of its filled states, over all its element's atoms, and its marks are the means around their 10% and 90% points. Its count includes its share of the bonds, so a formally empty shell has one too.", "Energies are from the Fermi level, and states are counted down to −12 eV, or −17 for Ge 4s and Ge 4p. A shell may have gaps between its marks, so its centre is a mean and needn't be a level. Weight in a distant band can pull a mark far out, and the centre too.", "Densities of states are of both spins, and are converged to about 5%, except beside narrow peaks and in dips. Those at the Fermi level are averaged over about 0.1 eV, so beside a steep edge they take in its tail.", "The rest of the states lies in shells that aren't named, such as most elements' outer s, or in no orbital, as between the atoms. Most metals' empty p shells aren't projected on, so their neighbours' counts and shares take in part of that weight.", "The empty d shell of Ca is projected on for the shares, and not for the counts.", "The d shell of Ca is wide enough to take in part of the neighbours' states, so its weight at the Fermi level can be too high.", "The remaining notes are on the crystal's structure and ground state.", "r²SCAN puts the magnetic metals Cr, Fe and Co too low in energy beside many of their compounds, so one that has been made can seem unstable, most of all where that element is among its competing phases.", "r²SCAN can give a metal moments that are too large, or that the real one lacks, and can choose the wrong order."], "values": {"filled_shells": {"Co 3d": {"electrons_per_atom": 7.9, "centre_eV": -2.29, "lower_mark_eV": -4.3, "upper_mark_eV": -0.9}, "Ge 4s": {"electrons_per_atom": 1.5, "centre_eV": -9.31, "lower_mark_eV": -12.1, "upper_mark_eV": -4.5}, "Ge 4p": {"electrons_per_atom": 3.0, "centre_eV": -4.13, "lower_mark_eV": -8.4, "upper_mark_eV": -1.4}}, "states_at_the_fermi_level_per_eV_per_atom": 0.42, "mean_states_per_eV_per_atom_in_ranges_from_the_fermi_level": {"−1.5 to 0 eV": 0.9, "−0.3 to 0 eV": 0.35, "0 to 0.3 eV": 0.47, "0 to 1.5 eV": 0.56}, "shares_at_the_fermi_level_percent": {"Co 3d": 74, "Ge 4p": 17, "Ca 3d": 3, "Ge 4s": 2, "the rest": 4}, "states_at_the_fermi_level_per_eV_per_atom_of_its_element": {"Ca 3d": 0.17, "Co 3d": 0.67, "Ge 4s": 0.023, "Ge 4p": 0.16}}, "structure": {"cell": {"a": 5.024, "b": 7.869, "c": 8.865}, "sites": [["Ca", "2a", 0, 0, 0], ["Co", "4h", 0, 0.2444, 0.5], ["Co", "8k", 0.25, 0.25, 0.25], ["Ge", "4g", 0, 0.345, 0], ["Ge", "4i", 0, 0, 0.3354], ["Ge", "4j", 0.5, 0, 0.1673]], "relaxed_in": "r²SCAN", "starting_structure": "a calculated one from the Alexandria database"}, "ground_state": {"method": "r²SCAN", "program": "our DFT code", "energy_above_hull_meV_per_atom": 67, "magnetic_order": "antiferromagnetic"}, "notes_on_the_results": {"notes": ["Within 1.5 eV of the Fermi level the density of states, per eV and atom and averaged over about 0.1 eV, is highest (2.00) at −1.10 eV. It stays above half of that from −1.73 to −0.88 eV, which reaches beyond those 1.5 eV. Within 1.5 eV of the Fermi level it is lowest (0.27) at −0.35 eV."]}, "run_times": {"this_property": ["Our DFT code, r²SCAN single point with density of states, 2 runs (26 atoms, 140 k-points, 936-point k-mesh for the density of states, spin-polarised): 3.1 to 3.5 min each on 16 vCPUs (AMD EPYC).", "Of these, the runs added for the analysis of the shells (methods run: r²SCAN) used 50 vCPU-minutes.", "Of these, the runs added for the analysis of the Fermi level (methods run: r²SCAN) used 55 vCPU-minutes.", "A calculation may also rest on runs that weren't added for it."]}}